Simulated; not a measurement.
{"formula": "SrMoON2", "space_group": "Pmc2_1", "property": "relaxed structure and formation energy", "method": {"name": "r²SCAN", "program": "dft", "known_error": "On compounds other than oxides and halides in our tests, it missed measured formation enthalpies by 0.06 eV per atom and volumes by 1.6% on average. Its competing phases and elements may have used any of our builds. Put on one zero, their energies agreed within 0.13 meV per atom in nine of ten, but about one magnetic run in fifty ended in another state."}, "notes": ["A learned potential took the relaxation's first steps, and DFT finished it. No distortion of lower symmetry was looked for, except any that an order of spins or orbitals brings, so the crystal may be unstable against one.", "The hull is built from a list of measured and predicted phases of these elements, in the same method. Most of those were relaxed by a learned potential and then loosely by DFT, which in a few left the potential's cell as it was.", "In our tests the cohesive energies of 22 transition metals missed by 0.4 eV per atom on average, and a compound carries its elements' errors in proportion.", "A label such as N1 counts that element's sites, in the structure's order.", "The formation energy is relative to fcc Sr (ferromagnetic in r²SCAN, unlike the real metal; the moments lower that metal by about 8 meV per Sr atom), bcc Mo, O₂ molecules and N₂ molecules.", "Our list of phases has no other structure of this formula, so none was compared."], "values": {"formation_energy_eV_per_atom": -1.441, "energy_above_hull_meV_per_atom": 29, "cohesive_energy_eV_per_atom": 5.41, "band_gap_eV": 0.83, "gap_is_direct": false, "least_direct_gap_eV": 1.18, "density_g_per_cm3": 5.53, "volume_Å3_per_atom": 13.66, "magnetic_order": "none", "dimensions_of_bonding": 3, "is_polar": true, "nearest_neighbours_Å": {"Mo–N": 1.75, "Mo–O": 1.9, "Sr–N": 2.58}, "neighbours": {"Sr": "4 N (1 at 2.58, 1 at 2.66 and 2 at 2.72 Å) and 4 O (2 at 2.64 and 2 at 2.72 Å) [4 more N at 3.48 to 3.53 Å]", "Mo": "4 N (1 at 1.75, 2 at 1.95 and 1 at 2.19 Å) and 1 O at 1.90 Å [MoN₄O square pyramid]", "O": "1 Mo at 1.90 Å and 4 Sr (2 at 2.64 and 2 at 2.72 Å)", "N1": "2 Mo at 1.95 Å (145° apart) and 2 Sr at 2.58 and 2.66 Å", "N2": "2 Mo at 1.75 and 2.19 Å (150° apart) and 2 Sr at 2.72 Å"}, "shortest_distances_of_other_pairs_Å": {"Sr–Mo": 3.51, "Sr–Sr": 3.71, "Mo–Mo": 3.72}, "lowest_mixture_of_other_formulas": [{"formula": "SrMoO2N", "space_group": "Pmma", "share_of_atoms": 0.5, "formation_energy_eV_per_atom": -2.136, "structure_is_from": "our own calculations"}, {"formula": "Sr2Mo2N5", "space_group": "Pmm2", "share_of_atoms": 0.45, "formation_energy_eV_per_atom": -0.892, "structure_is_by_analogy": true}, {"formula": "N2", "space_group": "Pa-3", "share_of_atoms": 0.05, "formation_energy_eV_per_atom": -0.016, "structure_is_from": "the Materials Project"}], "energy_above_that_mixture_meV_per_atom": 29}, "structure": {"cell": {"a": 3.722, "b": 6.117, "c": 5.998}, "sites": [["Sr", "2a", 0, 0.1788, 0], ["Mo", "2b", 0.5, 0.3084, 0.5], ["O", "2b", 0.5, 0.0732, 0.7069], ["N", "2a", 0, 0.2495, 0.4242], ["N", "2b", 0.5, 0.4573, 0.1677]], "relaxed_in": "r²SCAN", "before_relaxation": {"source": "a calculated one from the Open Quantum Materials Database", "space_group": "Pmc2_1", "cell": {"a": 3.717, "b": 6.15, "c": 5.955}, "sites": [["Sr", "2a", 0, 0.1747, 0], ["Mo", "2b", 0.5, 0.3122, 0.4982], ["O", "2b", 0.5, 0.0755, 0.711], ["N", "2a", 0, 0.2468, 0.4253], ["N", "2b", 0.5, 0.4493, 0.1662]]}}, "notes_on_the_results": {"notes": ["Through its 4 O and 4 N, Sr shares faces with 4 Sr, edges with 4 Mo, and corners with 4 Sr and 4 Mo. Through its 1 O and 4 N, Mo shares edges with 4 Sr, and corners with 4 Sr and 4 Mo (Mo–N–Mo 145 to 150°).", "No moments survive from a start with parallel spins.", "The band gap is indirect, from a point near k = (0.5, 0.5, 0.45) to Γ. The least direct gap lies at Γ. Here k is in the reciprocal axes of the conventional cell.", "At its size, the gap in r²SCAN is typically 20 to 40% too narrow, by our tests, and can be under half the real one."]}, "run_times": {"relaxation_and_ground_state": ["r²SCAN single point, 3 runs (10 atoms): from 13 s (60 k-points, spin-polarised) to 23 s (384 k-points) on 4 vCPUs (Intel Xeon), summing to 57 s.", "r²SCAN relaxation (10 atoms, 128 k-points, 8 steps): 27 s on 4 vCPUs (Intel Xeon).", "r²SCAN single point with band energies (10 atoms, 160 k-points, bands at 177 k-points): 11 s on 16 vCPUs (Intel Xeon).", "r²SCAN single point with band energies, 2 runs (10 atoms, 160 k-points): 17 s (bands at 7 k-points) and 22 s (bands at 36 k-points) on 4 vCPUs (Intel Xeon).", "Together these used 11 vCPU-minutes."]}}